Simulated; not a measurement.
{"formula": "AlTaO4", "space_group": "I4_1md", "property": "point defect", "of": {"defect": "Mg on Al's site"}, "method": {"name": "DD-RSH-CAM supercell at one k-point, with the atoms held where r²SCAN left them after a search in PBEsol, and corrected for its size", "program": "VASP 6.6.1, with our DFT code for the band gap and the permittivities, and pydefect 0.10.1 for the correction", "known_error": "Four deep acceptors' levels were 0.4 to 1.2 eV deeper than measured."}, "notes": ["Charges from +1 to −1 were calculated, in a supercell of 96 atoms whose images lie 10.9 Å apart. There, at one mean-value k-point, away from Γ, VASP relaxed nine defect structures with PBEsol, and then, with r²SCAN, the best at each charge that the defect held. A relaxation stops, often at its first step in the second functional, once it is predicted to gain under 4 meV more in the first or 8 meV in the second, and that gain is counted. One that runs out of steps may have up to 50 meV left. The size correction (after Kumagai and Oba) uses a static permittivity of 18 to 35 by axis.", "Only the nearest neighbours are listed, so longer bonds may be left out.", "The remaining notes are on the crystal's structure and ground state.", "In a wide-gap oxide of Ti, V, Nb, Ta, Mo or W, the gap in r²SCAN is typically 0 to 15% below the measured edge of absorption, by our tests."], "caution": "Some of these results are doubtful; see the notes after them.", "values": {"host_band_gap_eV": 5.56, "stable_charges": null, "transition_levels": [{"charges": "0/-1", "above_valence_band_eV": null, "below_conduction_band_eV": null}]}, "structure": {"cell": {"a": 6.468, "c": 5.914}, "sites": [["Al", "4a", 0, 0, 0], ["Ta", "4a", 0, 0, 0.4895], ["O", "8b", 0, 0.1941, 0.7623], ["O", "8b", 0, 0.1997, 0.2486]], "relaxed_in": "r²SCAN", "starting_structure": "a calculated one from the Alexandria database"}, "ground_state": {"method": "r²SCAN", "program": "our DFT code", "energy_above_hull_meV_per_atom": 42, "magnetic_order": "none"}, "notes_on_the_results": {"notes": ["VASP then ran DD-RSH-CAM on three of the defect's structures and on the perfect cell, with the atoms held. Those are the states that were stable in r²SCAN or might become so, and the hybrid hasn't tested any other charge. The valence-band top is the perfect cell's highest level, moved by r²SCAN's step from its k-point to the true top, and the gap of 5.6 eV is DD-RSH-CAM's by our DFT code. These values leave out spin–orbit coupling, which narrows the ground state's gap by 0.03 eV. DD-RSH-CAM's share of exact exchange falls from 100% at short range to 23% at long range, which is the inverse of the crystal's electronic permittivity, and is half way between at 0.3 Å. Where a band edge is made of d levels whose shell isn't full, DD-RSH-CAM's gap can be far too wide: by 1 to 3 eV in the monoxides from MnO to NiO (Liu et al., 2020, J. Phys.: Condens. Matter 32, 015502). In our tests it is 0.7 eV too wide in TiO₂, whose shell is empty, and in LiCoO₂, whose cobalt has no moment, it is 6.5 eV where HSE06 gives 4.2.", "The study in r²SCAN has these doubts. A hole traps itself beside it by 0.52 eV, and in the perfect crystal by 0.43 eV, so the defect hardly binds it, and the energy and levels at a charge of 0 aren't counted. The hybrid ran only on its structures, so a level beside a charge of 0 isn't settled here either.", "As the Fermi level rises through the gap, the defect's charge seems to go from 0 to −1. (0/−1) isn't settled, and came out 1.27 eV above the valence-band top and 4.29 eV below the conduction-band bottom. No positive state was found to be stable in the gap (but no starting structure put a second hole into the first one's distortion).", "Counting from the valence-band top, the study from r²SCAN's energies, in HSE06's gap of 4.3 eV, has (0/−1) at 0.52 eV. That puts (0/−1) 3.76 eV below HSE06's conduction-band bottom. That study's energy at a charge of 0 isn't plain r²SCAN's, whose self-interaction tends to spread a carrier. The trapped hole's energy is taken from its orbital, as calculated in the same structure without that carrier. Not all of that study's levels are settled.", "At a charge of −1, it has 6 O at 2.01 to 2.09 Å, where Al had 6 O at 1.88 to 1.96 Å. At a charge of 0, with one unpaired electron and 79% of the atoms' spin on one O, it has 6 O at 1.99 to 2.10 Å, where Al had 6 O at 1.88 to 1.96 Å.", "At a charge of 0, DD-RSH-CAM leaves a force of 0.9 eV/Å, net of any in the perfect cell, on an atom, so that state might gain up to some tenths of an eV by relaxing. With self-interaction taken out, the study in r²SCAN traps a hole 0.52 eV from the valence-band top, at a charge of 0. Methods can differ by half an eV or more on such a carrier, even on one structure.", "The remaining notes are on the crystal's structure and ground state.", "The crystal lies 42 meV per atom above another structure of this formula, a measured one (COD 9004254) in space group Pbcn."]}, "run_times": {"this_property": ["Our DFT code, r²SCAN DFPT permittivity and Born charges with their ground state (12 atoms, 72 k-points, further k-points of its own for the field's response): 44 s on 4 vCPUs (Intel Xeon).", "Our DFT code, RPA@r²SCAN dielectric matrix at one q-point with its ground state (12 atoms, 4 k-points, 1,110 empty bands, 150 eV screening cutoff): 38 s on 16 vCPUs (Intel Xeon).", "Our DFT code, DD-RSH-CAM single point (12 atoms, 45 k-points): 11 s on 16 vCPUs (Intel Xeon).", "Our DFT code, r²SCAN single point (12 atoms, 72 k-points): 15 s on 4 vCPUs (Intel Xeon).", "Our DFT code, HSE06 single point (12 atoms, 45 k-points): 11 s on 16 vCPUs (AMD EPYC).", "Our DFT code, r²SCAN single point with band energies (12 atoms, 192 k-points, bands at 4 k-points): 7 s on 4 vCPUs (Intel Xeon).", "Our DFT code, r²SCAN DFPT Γ-point phonons, permittivity and Born charges with their ground state (12 atoms, 72 k-points, further k-points of its own for the field's response): 22 s on 16 vCPUs (AMD EPYC).", "pydefect, finite-size charge corrections, 17 runs: 1 to 4 s each on 4 vCPUs, summing to 39 s.", "Its runs, timed or not, include those on the perfect crystal, and the semilocal search for the defect's structures."]}}